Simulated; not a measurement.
{"formula": "Rb2SiS3", "space_group": "C2/m", "property": "Seebeck coefficient against doping and temperature", "of": {"carriers": "holes"}, "method": {"name": "Boltzmann equation at a constant relaxation time, on r²SCAN's bands with spin–orbit coupling and without rVV10", "program": "The DFT code and BoltzTraP2 26.3.1", "known_error": "In our only tests with gaps over 1 eV in r²SCAN, on three oxides and TiCoSb, whose gaps reach 2.2 eV, it fell short of all 14 measured coefficients, typically by a third."}, "notes": ["BoltzTraP2 interpolated the bands from 113 k-points that symmetry leaves distinct, and misses further points near the edges by about 1 meV.", "Each mass is that of one parabolic band with as many holes and the same conductivity or Seebeck coefficient.", "The values without an axis are for grains of all orientations side by side. In so low a symmetry the axes are the conductivity's principal ones, which are found anew at each doping and temperature.", "While one sign of carrier conducts, the coefficient depends on how the relaxation time changes with energy, and not on its length. The second set of values has scattering in proportion to the density of states, which in doped crystals missed measurements by more, nearly always falling short, and sometimes had the wrong sign.", "Doping only moves the Fermi level in the static crystal's bands, which is crude at 10²¹ per cm³. Phonon drag and polarons are left out, and whether the crystal can be so doped or so heated isn't calculated.", "The remaining notes are on the crystal's structure and ground state.", "The gap in r²SCAN+rVV10 is typically 20 to 30% too narrow, by our tests."], "caution": "Some of these results are doubtful; see the notes after them.", "values": {"net_doping_per_cm3": [1e+18, 1e+19, 1e+20, 1e+21], "seebeck_coefficient_microvolt_per_K": {"300 K": [682, 485, 293, 123], "600 K": [767, 569, 371, 177], "900 K": [806, 608, 410, 213]}, "seebeck_coefficient_with_scattering_by_density_of_states_microvolt_per_K": {"300 K": [572, 374, 182, 30], "600 K": [698, 500, 303, 123], "900 K": [763, 564, 367, 179]}, "seebeck_coefficient_by_axis_microvolt_per_K": {"best conducting": {"300 K": [674, 476, 286, 132], "600 K": [778, 580, 383, 192], "900 K": [818, 619, 421, 225]}, "second": {"300 K": [700, 504, 318, 129], "600 K": [770, 572, 373, 173], "900 K": [795, 596, 398, 197]}, "third": {"300 K": [676, 476, 274, 99], "600 K": [744, 546, 348, 153], "900 K": [802, 604, 406, 214]}}, "conductivity_over_relaxation_time_1e18_per_ohm_m_s": {"300 K": [0.0059, 0.059, 0.56, 3.9], "600 K": [0.0029, 0.029, 0.28, 2.4], "900 K": [0.002, 0.02, 0.2, 1.8]}, "conductivity_over_relaxation_time_by_axis_1e18_per_ohm_m_s": {"best conducting": {"300 K": [0.0071, 0.071, 0.66, 4.5], "600 K": [0.0036, 0.036, 0.35, 3.0], "900 K": [0.0026, 0.026, 0.26, 2.4]}, "second": {"300 K": [0.0056, 0.055, 0.54, 4.3], "600 K": [0.0031, 0.031, 0.3, 2.6], "900 K": [0.0021, 0.021, 0.21, 1.9]}, "third": {"300 K": [0.0051, 0.05, 0.47, 2.9], "600 K": [0.0021, 0.021, 0.2, 1.6], "900 K": [0.0013, 0.013, 0.13, 1.2]}}, "fermi_level_below_the_valence_band_top_eV": {"300 K": [-0.14, -0.08, -0.02, 0.05], "600 K": [-0.36, -0.24, -0.12, 0.01], "900 K": [-0.59, -0.41, -0.24, -0.05]}, "conductivity_mass_in_electron_masses": {"300 K": [4.8, 4.8, 5.1, 7.2], "600 K": [9.7, 9.7, 9.9, 12], "900 K": [14, 14, 14, 16]}, "seebeck_mass_in_electron_masses": {"300 K": [4.3, 4.3, 4.5, 4.6], "600 K": [4.2, 4.2, 4.2, 3.9], "900 K": [3.8, 3.8, 3.7, 3.6]}, "highest_power_factor_over_relaxation_time_1e10_W_per_m_K2_s": {"300 K": 6.8, "600 K": 7.6, "900 K": 8.2}, "doping_at_that_power_factor_per_cm3": {"300 K": 5e+20, "600 K": 8e+20, "900 K": 1e+21}, "seebeck_coefficient_at_that_power_factor_microvolt_per_K": {"300 K": 174, "600 K": 193, "900 K": 213}, "gap_of_these_bands_eV": 3.25}, "structure": {"cell": {"a": 13.145, "b": 6.821, "c": 9.48, "beta": 124.97}, "sites": [["Rb", "4i", 0.0809, 0, 0.3615], ["Rb", "4i", 0.303, 0, 0.1868], ["Si", "4i", 0.3844, 0, 0.8207], ["S", "4g", 0, 0.2627, 0], ["S", "4i", 0.2106, 0, 0.7773], ["S", "4i", 0.389, 0, 0.6059]], "relaxed_in": "r²SCAN+rVV10", "starting_structure": "a measured one from the Crystallography Open Database"}, "ground_state": {"method": "r²SCAN+rVV10", "program": "dft", "energy_above_hull_meV_per_atom": 0, "magnetic_order": "none"}, "notes_on_the_results": {"notes": ["The bands have a gap of 3.25 eV, against a gap of 3.25 eV without spin–orbit coupling.", "Within 0.3 eV of their top, the valence bands have maxima at Γ (one valley), at the zone-boundary point k = (1, 0, 0) (one valley, 0.05 eV lower), at the zone-boundary point k = (1, 0, −0.5) (one valley, 0.09 eV lower) and at the zone-boundary point k = (0, 0, 0.5) (one valley, 0.27 eV lower). Here k is in the reciprocal axes of the conventional cell. Valleys with a barrier of under 15 meV between them count as one.", "The highest power factor is sought among the dopings of 10¹⁷ to 10²¹ per cm³ that give the coefficient the carriers' own sign, and leave the Fermi level within 0.5 eV of the gap. At 900 K it is still rising at one of those limits."]}, "run_times": {"this_property": ["r²SCAN single point, 2 runs (12 atoms): 17 s (36 k-points) and 31 s (120 k-points) on 4 vCPUs (Intel Xeon).", "r²SCAN single point with band energies, 2 runs (12 atoms, 36 k-points): 11 s (bands at 11 k-points) and 15 s (bands at 69 k-points) on 16 vCPUs (Intel Xeon).", "r²SCAN+SOC single point with band energies, 3 runs (12 atoms, 36 k-points): from 9 s (bands at 5 k-points) to 32 s (bands at 103 k-points) on 16 vCPUs (AMD EPYC), summing to 56 s.", "BoltzTraP2, band interpolation and Boltzmann transport (12 atoms, 11 bands, 113 irreducible k-points): 4 s on 4 vCPUs (AMD EPYC).", "BoltzTraP2, band interpolation and search for valleys (12 atoms, 11 bands, 113 irreducible k-points): 3 s on 4 vCPUs (AMD EPYC).", "Together these used 26 vCPU-minutes."]}}